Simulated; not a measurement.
{"material": "amorphous La₂Si₂O₇ on InAlAs₂", "family": "amorphous insulators on silicon, germanium and other cubic channels", "design": {"channel": "InAlAs2", "host": "Si", "guest": "La", "share": 0.5, "nitrogen": 0}, "what": "one periodic stack of amorphous La₂Si₂O₇ and InAlAs₂(001), with two interfaces", "formula": "Al24In24La26As40O103Si26", "method": "A stack is periodic, with two abrupt interfaces on InAlAs₂(001), and has no native oxide, interlayer, hydrogen or fixed charge. Both of the channel's faces end in Al and In. The insulator has just enough extra anions to take the electrons of the faces' cut bonds. The channel is an unstrained, ordered cell of eight atoms, and not a random alloy. The insulator was melted and quenched between the faces by the learned potential PET-MAD, with every mass set to 25 u, under restraints that keep the channel whole, its back bonds free of anions, the anions apart and the film unpolarised. Then r²SCAN relaxed it for up to about eight steps at one k-point, with the channel's inner planes held, and lined up the two sides by the potentials at their atoms. The insulator's edges are medians over 6 cells of the glass alone, which PET-MAD quenched and r²SCAN relaxed. They are from PBE0 with 1/ε∞ of exact exchange, in one snapshot of PET-MAD's zero-point and 300 K vibrations. The channel's edges are HSE06's at r²SCAN's lattice, with the valence edge raised as spin–orbit coupling raises r²SCAN's. The code is our DFT code, but for the channel's lattice and spin–orbit shift and the glass's ε∞, which are VASP's.", "check_against_measurements": {"summary": "This method failed its check, against internal photoemission from one group on 12 channels and photoemission from seven groups on silicon. Between channels, a change in the insulator's conduction edge over the channel's valence edge was 0.68 eV off (root mean square), where 0.5 was allowed and predicting no change gives 0.70. A change of insulator was 0.69 eV off for electrons, against 0.64, and 0.87 for holes, against 0.92. Without silica, both were about twice as far off as predicting no change. Against internal photoemission, the conduction edges of insulators other than silica lay 0.5 eV too low on silicon, on average, and 0.5 eV too high on germanium. Barriers for holes were 0.7 eV too high on average, and Al₂O₃'s and HfO₂'s on silicon 0.9 to 2.3 eV too high. Nine of the alloy channels weren't compared, SiGe among them. The channel's gap, which the barrier for electrons subtracts, is unchecked, as are the density, the permittivity and the bonds.", "properties": {}}, "caveats": ["The potential feels no long-range field, and it sets where the ions near the interface end up, and so the interface's dipole. Melting eight pairs again in r²SCAN moved their mean barriers by up to 0.7 eV, and the standard errors leave that out.", "A stack has a gap if r²SCAN gives it over 0.3 eV at its one k-point. The others are averaged in, and the mean is unsound if they are the majority.", "By our own rule, a cell is partly crystallised if its cations' strongest Bragg peak is over half a perfect crystal's. Glassy ones have 0.15 to 0.4 of it, and some lie between.", "The hybrid's gaps of these glasses can miss those of real films by about 2 eV either way. Silica's is 9.9 eV against a measured 8.9 (Afanas'ev and Stesmans, 2000)."], "this_stack": {"electron_barrier_ev": 2.604, "hole_barrier_ev": 2.784, "r2scan_gap_at_one_k_point_ev": 1.986}, "mean_of_all_stacks": {"electron_barrier_ev": 2.53, "hole_barrier_ev": 2.861, "percent_with_a_gap": 100.0}, "partly_crystallised": false, "strongest_bragg_peak_of_the_cations": 0.179, "mean_atom_of_the_channel_faces": {"bonds_to_insulator_anions": 2.125, "bonds_to_insulator_cations": 0.25, "bonds_along_the_face": 0.0, "share_with_under_four_bonds": 0.062}, "largest_force_left_ev_angstrom": 0.06, "quench_ps": 13.8, "structure_from_learned_potential": {"lattice_angstrom": [[11.771, 0.0, 0.0], [0.0, 11.771, 0.0], [0.0, 0.0, 32.495]], "sites_fractional": [["Al", 0.0009, 0.0322, 0.4532], ["In", 0.2474, 0.2609, 0.4502], ["Al", 0.9953, 0.5257, 0.4537], ["In", 0.2743, 0.7822, 0.4483], ["Al", 0.4758, 0.0172, 0.4637], ["In", 0.7354, 0.244, 0.4505], ["Al", 0.5202, 0.5212, 0.4491], ["In", 0.7287, 0.7424, 0.4358], ["As", 0.1084, 0.3892, 0.4094], ["As", 0.3851, 0.1336, 0.4092], ["As", 0.1099, 0.8875, 0.4106], ["As", 0.3871, 0.6323, 0.4064], ["As", 0.6162, 0.3801, 0.4052], ["As", 0.8797, 0.1327, 0.4048], ["As", 0.6005, 0.8984, 0.4088], ["As", 0.8919, 0.6335, 0.4015], ["Al", 0.0017, 0.2557, 0.3623], ["In", 0.2502, 0.0033, 0.3629], ["Al", 0.008, 0.7598, 0.361], ["In", 0.2514, 0.5039, 0.3625], ["Al", 0.5024, 0.253, 0.3619], ["In", 0.7487, 0.9996, 0.3615], ["Al", 0.5022, 0.7575, 0.3623], ["In", 0.7538, 0.5012, 0.3605], ["As", 0.1142, 0.125, 0.317], ["As", 0.3858, 0.375, 0.317], ["As", 0.1142, 0.625, 0.317], ["As", 0.3858, 0.875, 0.317], ["As", 0.6142, 0.125, 0.317], ["As", 0.8858, 0.375, 0.317], ["As", 0.6142, 0.625, 0.317], ["As", 0.8858, 0.875, 0.317], ["Al", 0.0, 0.0, 0.2717], ["In", 0.25, 0.25, 0.2717], ["Al", 0.0, 0.5, 0.2717], ["In", 0.25, 0.75, 0.2717], ["Al", 0.5, 0.0, 0.2717], ["In", 0.75, 0.25, 0.2717], ["Al", 0.5, 0.5, 0.2717], ["In", 0.75, 0.75, 0.2717], ["As", 0.1142, 0.375, 0.2264], ["As", 0.3858, 0.125, 0.2264], ["As", 0.1142, 0.875, 0.2264], ["As", 0.3858, 0.625, 0.2264], ["As", 0.6142, 0.375, 0.2264], ["As", 0.8858, 0.125, 0.2264], ["As", 0.6142, 0.875, 0.2264], ["As", 0.8858, 0.625, 0.2264], ["Al", 0.0, 0.25, 0.1811], ["In", 0.25, 0.0, 0.1811], ["Al", 0.0, 0.75, 0.1811], ["In", 0.25, 0.5, 0.1811], ["Al", 0.5, 0.25, 0.1811], ["In", 0.75, 0.0, 0.1811], ["Al", 0.5, 0.75, 0.1811], ["In", 0.75, 0.5, 0.1811], ["As", 0.1142, 0.125, 0.1358], ["As", 0.3858, 0.375, 0.1358], ["As", 0.1142, 0.625, 0.1358], ["As", 0.3858, 0.875, 0.1358], ["As", 0.6142, 0.125, 0.1358], ["As", 0.8858, 0.375, 0.1358], ["As", 0.6142, 0.625, 0.1358], ["As", 0.8858, 0.875, 0.1358], ["Al", 0.0037, 0.9912, 0.0887], ["In", 0.2606, 0.2402, 0.0918], ["Al", 0.0021, 0.4944, 0.0906], ["In", 0.254, 0.7457, 0.0899], ["Al", 0.5021, 0.9958, 0.0903], ["In", 0.7593, 0.2432, 0.0897], ["Al", 0.5087, 0.4907, 0.0928], ["In", 0.7443, 0.7581, 0.0898], ["As", 0.1171, 0.3535, 0.048], ["As", 0.3995, 0.1239, 0.0428], ["As", 0.1153, 0.8572, 0.04], ["As", 0.3922, 0.6105, 0.0472], ["As", 0.6073, 0.3575, 0.0483], ["As", 0.8915, 0.1089, 0.0402], ["As", 0.5917, 0.8623, 0.0421], ["As", 0.8921, 0.6313, 0.0485], ["Al", 0.0417, 0.2107, 0.998], ["In", 0.257, 0.9956, 0.0046], ["Al", 0.0367, 0.6919, 0.9955], ["In", 0.2598, 0.4781, 0.0076], ["Al", 0.5206, 0.21, 0.9845], ["In", 0.7232, 0.9976, 0.0017], ["Al", 0.4924, 0.7004, 0.9903], ["In", 0.7172, 0.5238, 0.0182], ["O", 0.1188, 0.5892, 0.7126], ["O", 0.8481, 0.437, 0.5583], ["O", 0.963, 0.6102, 0.7846], ["La", 0.6792, 0.3586, 0.7762], ["O", 0.1148, 0.4619, 0.8017], ["O", 0.9711, 0.8278, 0.6506], ["Si", 0.4968, 0.4171, 0.5302], ["Si", 0.6987, 0.9103, 0.9025], ["La", 0.6083, 0.47, 0.6737], ["La", 0.7181, 0.6104, 0.5293], ["La", 0.2155, 0.1088, 0.6052], ["O", 0.1274, 0.6311, 0.5681], ["O", 0.6395, 0.7839, 0.8951], ["O", 0.2313, 0.5842, 0.9041], ["O", 0.9987, 0.7969, 0.8195], ["Si", 0.5113, 0.0286, 0.6313], ["O", 0.6293, 0.6128, 0.4637], ["O", 0.6188, 0.0884, 0.653], ["O", 0.7672, 0.6843, 0.6797], ["La", 0.3934, 0.8588, 0.547], ["O", 0.8234, 0.2546, 0.5075], ["O", 0.8851, 0.3877, 0.8969], ["O", 0.1127, 0.2839, 0.6243], ["O", 0.5308, 0.6452, 0.7194], ["La", 0.1517, 0.731, 0.7607], ["O", 0.4486, 0.1229, 0.6008], ["La", 0.5942, 0.1988, 0.8708], ["O", 0.1863, 0.3718, 0.713], ["Si", 0.1007, 0.2098, 0.518], ["Si", 0.4664, 0.6198, 0.5854], ["O", 0.6291, 0.862, 0.6755], ["O", 0.3681, 0.6963, 0.7736], ["La", 0.1636, 0.7696, 0.6269], ["O", 0.5958, 0.1549, 0.4769], ["O", 0.6885, 0.3788, 0.8505], ["O", 0.5362, 0.6869, 0.5497], ["Si", 0.8979, 0.8508, 0.5174], ["O", 0.8702, 0.0158, 0.6309], ["O", 0.8356, 0.63, 0.5928], ["O", 0.9213, 0.9698, 0.4923], ["O", 0.3579, 0.6983, 0.598], ["O", 0.0911, 0.1135, 0.7424], ["Si", 0.8045, 0.4444, 0.8635], ["O", 0.8858, 0.4588, 0.481], ["O", 0.4174, 0.1835, 0.9435], ["La", 0.3152, 0.4636, 0.8465], ["O", 0.3927, 0.8953, 0.4722], ["La", 0.7871, 0.3008, 0.956], ["O", 0.4867, 0.8306, 0.8228], ["O", 0.8068, 0.4966, 0.9637], ["O", 0.9846, 0.2941, 0.9606], ["La", 0.6934, 0.8014, 0.7351], ["O", 0.6514, 0.1471, 0.9808], ["O", 0.764, 0.5731, 0.875], ["La", 0.7813, 0.6785, 0.9379], ["O", 0.3033, 0.3893, 0.9541], ["O", 0.6243, 0.6442, 0.9816], ["Si", 0.4545, 0.2621, 0.5986], ["O", 0.2018, 0.1391, 0.8894], ["O", 0.2644, 0.9715, 0.9391], ["Si", 0.4393, 0.5913, 0.7512], ["Si", 0.4071, 0.8332, 0.7826], ["La", 0.1995, 0.4456, 0.5899], ["O", 0.8405, 0.2166, 0.7506], ["O", 0.8364, 0.8896, 0.5594], ["O", 0.2366, 0.7465, 0.5103], ["O", 0.2477, 0.9156, 0.5899], ["O", 0.0803, 0.1468, 0.4733], ["O", 0.7768, 0.4543, 0.6398], ["Si", 0.0023, 0.5195, 0.8209], ["O", 0.9228, 0.0102, 0.7039], ["O", 0.4902, 0.274, 0.5448], ["O", 0.6278, 0.2735, 0.7123], ["La", 0.4128, 0.9392, 0.8841], ["O", 0.3408, 0.5275, 0.7246], ["O", 0.3598, 0.1244, 0.7594], ["La", 0.9031, 0.091, 0.8664], ["O", 0.2812, 0.8871, 0.7851], ["Si", 0.3885, 0.1784, 0.8041], ["Si", 0.411, 0.3229, 0.9343], ["Si", 0.5619, 0.1485, 0.5259], ["O", 0.4212, 0.0885, 0.8399], ["O", 0.167, 0.3558, 0.8774], ["La", 0.0622, 0.459, 0.9267], ["La", 0.0534, 0.3005, 0.7559], ["Si", 0.8941, 0.3678, 0.5183], ["O", 0.0557, 0.204, 0.8296], ["O", 0.8133, 0.7645, 0.4931], ["O", 0.8913, 0.2466, 0.6158], ["La", 0.2522, 0.993, 0.7198], ["O", 0.8859, 0.439, 0.8204], ["O", 0.5398, 0.3303, 0.6259], ["Si", 0.3371, 0.6728, 0.9057], ["O", 0.4252, 0.3434, 0.885], ["La", 0.5356, 0.0991, 0.7234], ["Si", 0.7946, 0.103, 0.7744], ["Si", 0.2198, 0.4982, 0.6995], ["Si", 0.1686, 0.2344, 0.8546], ["O", 0.6277, 0.443, 0.5304], ["La", 0.4529, 0.7832, 0.6672], ["O", 0.9818, 0.7238, 0.9468], ["O", 0.0815, 0.9018, 0.7432], ["O", 0.9546, 0.3261, 0.6869], ["O", 0.0709, 0.1228, 0.5544], ["O", 0.7688, 0.1784, 0.9023], ["O", 0.3996, 0.7159, 0.9484], ["Si", 0.9727, 0.9637, 0.6589], ["O", 0.2411, 0.5238, 0.6508], ["O", 0.4132, 0.0139, 0.6681], ["O", 0.4424, 0.4387, 0.4853], ["O", 0.4247, 0.4925, 0.5652], ["O", 0.8946, 0.7689, 0.7439], ["O", 0.4661, 0.0505, 0.5187], ["O", 0.1306, 0.1134, 0.9712], ["O", 0.7423, 0.4888, 0.7315], ["Si", 0.9884, 0.3229, 0.6385], ["O", 0.5179, 0.9113, 0.6056], ["O", 0.5961, 0.0016, 0.8964], ["O", 0.662, 0.1243, 0.5567], ["O", 0.5343, 0.3467, 0.9577], ["La", 0.6034, 0.6594, 0.8419], ["O", 0.1253, 0.5786, 0.9849], ["O", 0.7391, 0.1437, 0.8169], ["Si", 0.001, 0.0105, 0.7459], ["O", 0.103, 0.008, 0.6542], ["O", 0.2301, 0.2558, 0.5145], ["O", 0.0817, 0.5992, 0.4869], ["O", 0.4726, 0.8835, 0.7425], ["O", 0.2811, 0.7852, 0.8831], ["O", 0.7487, 0.8983, 0.9495], ["O", 0.7117, 0.029, 0.7451], ["Si", 0.8583, 0.4985, 0.6038], ["La", 0.7667, 0.8097, 0.6261], ["O", 0.0188, 0.7884, 0.5258], ["La", 0.8973, 0.5729, 0.7046], ["O", 0.9108, 0.0257, 0.7841], ["O", 0.4312, 0.6134, 0.8756], ["O", 0.0208, 0.5818, 0.8644], ["O", 0.5036, 0.2535, 0.7985], ["O", 0.8069, 0.9254, 0.8728], ["La", 0.7883, 0.1867, 0.6768], ["La", 0.8544, 0.0971, 0.5639], ["O", 0.7669, 0.7313, 0.8059], ["O", 0.5427, 0.6102, 0.6264], ["O", 0.0259, 0.328, 0.5259], ["O", 0.9864, 0.4604, 0.6208], ["La", 0.0761, 0.778, 0.8868], ["O", 0.4972, 0.5184, 0.7876], ["O", 0.0547, 0.9823, 0.9058], ["Si", 0.1155, 0.6884, 0.523], ["Si", 0.1585, 0.0531, 0.9257], ["Si", 0.8986, 0.7371, 0.7926], ["O", 0.3227, 0.2921, 0.5995], ["O", 0.258, 0.8046, 0.6901], ["O", 0.2746, 0.2506, 0.8201]]}, "structure_after_r2scan": {"lattice_angstrom": [[11.771, 0.0, 0.0], [0.0, 11.771, 0.0], [0.0, 0.0, 32.495]], "sites_fractional": [["Al", 0.9994, 0.0309, 0.4535], ["In", 0.247, 0.2635, 0.4509], ["Al", 0.9915, 0.5245, 0.4544], ["In", 0.2752, 0.7833, 0.4485], ["Al", 0.4734, 0.0204, 0.4647], ["In", 0.7309, 0.2389, 0.4506], ["Al", 0.5169, 0.5195, 0.4487], ["In", 0.7267, 0.7427, 0.4358], ["As", 0.1054, 0.3881, 0.41], ["As", 0.3828, 0.1352, 0.4097], ["As", 0.1086, 0.8858, 0.411], ["As", 0.385, 0.6323, 0.4063], ["As", 0.6147, 0.3775, 0.4056], ["As", 0.878, 0.1314, 0.4051], ["As", 0.5981, 0.8976, 0.409], ["As", 0.8897, 0.6332, 0.4019], ["Al", 0.0001, 0.2544, 0.3625], ["In", 0.2494, 0.0027, 0.3634], ["Al", 0.0066, 0.7584, 0.3611], ["In", 0.2495, 0.5023, 0.3628], ["Al", 0.501, 0.2518, 0.3618], ["In", 0.7475, 0.9977, 0.3617], ["Al", 0.5016, 0.7564, 0.3623], ["In", 0.7528, 0.4996, 0.3609], ["As", 0.1142, 0.125, 0.317], ["As", 0.3858, 0.375, 0.317], ["As", 0.1142, 0.625, 0.317], ["As", 0.3858, 0.875, 0.317], ["As", 0.6142, 0.125, 0.317], ["As", 0.8858, 0.375, 0.317], ["As", 0.6142, 0.625, 0.317], ["As", 0.8858, 0.875, 0.317], ["Al", 0.0, 0.0, 0.2717], ["In", 0.25, 0.25, 0.2717], ["Al", 0.0, 0.5, 0.2717], ["In", 0.25, 0.75, 0.2717], ["Al", 0.5, 0.0, 0.2717], ["In", 0.75, 0.25, 0.2717], ["Al", 0.5, 0.5, 0.2717], ["In", 0.75, 0.75, 0.2717], ["As", 0.1142, 0.375, 0.2264], ["As", 0.3858, 0.125, 0.2264], ["As", 0.1142, 0.875, 0.2264], ["As", 0.3858, 0.625, 0.2264], ["As", 0.6142, 0.375, 0.2264], ["As", 0.8858, 0.125, 0.2264], ["As", 0.6142, 0.875, 0.2264], ["As", 0.8858, 0.625, 0.2264], ["Al", 0.0, 0.25, 0.1811], ["In", 0.25, 0.0, 0.1811], ["Al", 0.0, 0.75, 0.1811], ["In", 0.25, 0.5, 0.1811], ["Al", 0.5, 0.25, 0.1811], ["In", 0.75, 0.0, 0.1811], ["Al", 0.5, 0.75, 0.1811], ["In", 0.75, 0.5, 0.1811], ["As", 0.1142, 0.125, 0.1358], ["As", 0.3858, 0.375, 0.1358], ["As", 0.1142, 0.625, 0.1358], ["As", 0.3858, 0.875, 0.1358], ["As", 0.6142, 0.125, 0.1358], ["As", 0.8858, 0.375, 0.1358], ["As", 0.6142, 0.625, 0.1358], ["As", 0.8858, 0.875, 0.1358], ["Al", 0.0046, 0.9911, 0.0884], ["In", 0.2609, 0.2395, 0.0915], ["Al", 0.0046, 0.493, 0.0901], ["In", 0.2504, 0.7498, 0.0901], ["Al", 0.5043, 0.9921, 0.091], ["In", 0.7583, 0.242, 0.0891], ["Al", 0.5059, 0.4927, 0.0924], ["In", 0.7441, 0.7579, 0.0903], ["As", 0.1203, 0.3533, 0.0463], ["As", 0.405, 0.123, 0.0461], ["As", 0.1157, 0.8601, 0.0391], ["As", 0.3897, 0.6159, 0.0493], ["As", 0.6059, 0.3595, 0.0471], ["As", 0.8918, 0.1091, 0.0406], ["As", 0.5902, 0.8563, 0.0427], ["As", 0.8949, 0.6343, 0.05], ["Al", 0.0415, 0.2095, 0.9977], ["In", 0.2639, 0.9998, 0.0056], ["Al", 0.034, 0.6937, 0.9956], ["In", 0.2617, 0.4847, 0.0069], ["Al", 0.527, 0.2203, 0.9888], ["In", 0.7231, 0.9937, 0.0037], ["Al", 0.4884, 0.6895, 0.9896], ["In", 0.7262, 0.5226, 0.0184], ["O", 0.1114, 0.5701, 0.7138], ["O", 0.843, 0.4286, 0.5586], ["O", 0.9578, 0.6064, 0.7839], ["La", 0.6711, 0.3539, 0.7761], ["O", 0.1091, 0.4583, 0.8038], ["O", 0.9598, 0.8231, 0.6497], ["Si", 0.495, 0.4151, 0.529], ["Si", 0.6923, 0.9074, 0.9045], ["La", 0.6026, 0.4695, 0.6736], ["La", 0.7201, 0.604, 0.527], ["La", 0.2109, 0.1101, 0.6056], ["O", 0.1256, 0.6324, 0.5685], ["O", 0.6268, 0.7846, 0.8953], ["O", 0.2189, 0.5832, 0.9047], ["O", 0.9894, 0.7936, 0.8193], ["Si", 0.5024, 0.028, 0.6322], ["O", 0.6251, 0.6131, 0.4626], ["O", 0.6092, 0.0855, 0.6551], ["O", 0.7579, 0.6787, 0.6792], ["La", 0.3935, 0.8565, 0.547], ["O", 0.821, 0.25, 0.507], ["O", 0.8754, 0.3834, 0.8966], ["O", 0.1103, 0.2842, 0.6259], ["O", 0.5202, 0.6379, 0.7187], ["La", 0.145, 0.724, 0.7567], ["O", 0.4452, 0.1232, 0.6008], ["La", 0.593, 0.1965, 0.8715], ["O", 0.186, 0.3558, 0.7154], ["Si", 0.0984, 0.2092, 0.5176], ["Si", 0.4659, 0.6189, 0.585], ["O", 0.6199, 0.8562, 0.6751], ["O", 0.3595, 0.6894, 0.7732], ["La", 0.1535, 0.7804, 0.6241], ["O", 0.5915, 0.1481, 0.4776], ["O", 0.6812, 0.3765, 0.8498], ["O", 0.5402, 0.6859, 0.5504], ["Si", 0.8967, 0.8494, 0.5174], ["O", 0.8571, 0.0119, 0.6308], ["O", 0.8262, 0.6227, 0.5923], ["O", 0.9199, 0.9691, 0.4928], ["O", 0.3553, 0.6957, 0.597], ["O", 0.0825, 0.1088, 0.7424], ["Si", 0.7971, 0.4415, 0.8628], ["O", 0.8803, 0.4588, 0.4817], ["O", 0.3997, 0.2202, 0.959], ["La", 0.3077, 0.4577, 0.8492], ["O", 0.3942, 0.8956, 0.4722], ["La", 0.7839, 0.2956, 0.9558], ["O", 0.4807, 0.8245, 0.8209], ["O", 0.8196, 0.4965, 0.9645], ["O", 0.9842, 0.2912, 0.96], ["La", 0.6867, 0.7977, 0.7345], ["O", 0.6497, 0.1426, 0.9847], ["O", 0.7563, 0.5696, 0.8753], ["La", 0.7754, 0.6762, 0.9374], ["O", 0.3603, 0.4457, 0.9557], ["O", 0.6218, 0.6347, 0.9821], ["Si", 0.451, 0.2622, 0.5982], ["O", 0.1973, 0.1379, 0.8913], ["O", 0.2728, 0.9762, 0.9402], ["Si", 0.4325, 0.5841, 0.752], ["Si", 0.3982, 0.8263, 0.7813], ["La", 0.1975, 0.4468, 0.5915], ["O", 0.8312, 0.2112, 0.7505], ["O", 0.8338, 0.8867, 0.5593], ["O", 0.2353, 0.7456, 0.51], ["O", 0.2471, 0.9187, 0.5889], ["O", 0.0803, 0.1448, 0.4732], ["O", 0.7716, 0.447, 0.6401], ["Si", 0.9951, 0.5172, 0.8209], ["O", 0.914, 0.0062, 0.7033], ["O", 0.4878, 0.2732, 0.5447], ["O", 0.6176, 0.272, 0.7126], ["La", 0.4152, 0.9257, 0.8837], ["O", 0.3333, 0.5141, 0.7285], ["O", 0.35, 0.1155, 0.763], ["La", 0.9013, 0.0836, 0.8664], ["O", 0.2721, 0.8792, 0.7845], ["Si", 0.3816, 0.1724, 0.8071], ["Si", 0.4307, 0.3415, 0.9363], ["Si", 0.5573, 0.1461, 0.5269], ["O", 0.4152, 0.0847, 0.8435], ["O", 0.1612, 0.354, 0.8818], ["La", 0.0426, 0.4655, 0.9282], ["La", 0.0473, 0.2961, 0.7574], ["Si", 0.8901, 0.3642, 0.5178], ["O", 0.0508, 0.2032, 0.832], ["O", 0.8143, 0.7622, 0.4926], ["O", 0.8901, 0.2414, 0.6173], ["La", 0.2444, 0.9886, 0.7208], ["O", 0.8788, 0.4364, 0.8201], ["O", 0.5364, 0.33, 0.6255], ["Si", 0.3274, 0.6684, 0.907], ["O", 0.4253, 0.3386, 0.8864], ["La", 0.5248, 0.1004, 0.7247], ["Si", 0.7867, 0.0979, 0.7749], ["Si", 0.2162, 0.4828, 0.7015], ["Si", 0.163, 0.2339, 0.8576], ["O", 0.6264, 0.4377, 0.5272], ["La", 0.443, 0.7785, 0.6672], ["O", 0.9759, 0.7179, 0.9467], ["O", 0.0732, 0.897, 0.7424], ["O", 0.9504, 0.3276, 0.688], ["O", 0.0674, 0.1238, 0.5545], ["O", 0.7696, 0.1705, 0.9034], ["O", 0.3934, 0.712, 0.9489], ["Si", 0.9607, 0.9592, 0.6579], ["O", 0.2432, 0.5094, 0.6535], ["O", 0.4011, 0.0152, 0.6681], ["O", 0.4374, 0.4363, 0.4846], ["O", 0.4266, 0.4914, 0.5645], ["O", 0.8874, 0.7652, 0.7433], ["O", 0.4585, 0.0512, 0.52], ["O", 0.13, 0.1085, 0.9729], ["O", 0.7377, 0.4827, 0.7314], ["Si", 0.9849, 0.321, 0.6397], ["O", 0.511, 0.9109, 0.6065], ["O", 0.5924, 0.0023, 0.8997], ["O", 0.6581, 0.1219, 0.5573], ["O", 0.5693, 0.332, 0.9482], ["La", 0.5957, 0.654, 0.842], ["O", 0.1219, 0.5796, 0.9865], ["O", 0.736, 0.1384, 0.8183], ["Si", 0.9925, 0.0054, 0.7452], ["O", 0.0917, 0.0015, 0.6516], ["O", 0.2276, 0.2561, 0.5152], ["O", 0.0783, 0.5974, 0.4876], ["O", 0.4615, 0.8777, 0.7409], ["O", 0.2731, 0.7833, 0.8853], ["O", 0.7394, 0.8899, 0.9518], ["O", 0.6996, 0.0252, 0.7467], ["Si", 0.8515, 0.4917, 0.6036], ["La", 0.7535, 0.8016, 0.6251], ["O", 0.0183, 0.7886, 0.5264], ["La", 0.8902, 0.5652, 0.7035], ["O", 0.903, 0.0198, 0.7837], ["O", 0.421, 0.6114, 0.876], ["O", 0.0079, 0.5798, 0.8646], ["O", 0.4973, 0.2454, 0.7991], ["O", 0.803, 0.9188, 0.8757], ["La", 0.7791, 0.1861, 0.6765], ["La", 0.8515, 0.0937, 0.5638], ["O", 0.7595, 0.7246, 0.8052], ["O", 0.5381, 0.6101, 0.627], ["O", 0.0225, 0.3268, 0.5247], ["O", 0.9803, 0.4581, 0.6212], ["La", 0.0691, 0.7756, 0.8857], ["O", 0.4967, 0.517, 0.7885], ["O", 0.057, 0.976, 0.9081], ["Si", 0.1142, 0.6876, 0.523], ["Si", 0.1602, 0.0496, 0.9273], ["Si", 0.8916, 0.7326, 0.7919], ["O", 0.3193, 0.2918, 0.599], ["O", 0.2457, 0.7986, 0.6894], ["O", 0.2702, 0.2487, 0.8233]]}, "definitions": "The barrier for holes is the channel's valence edge less the insulator's, and that for electrons is the insulator's conduction edge less the channel's. By our own rule, the glass's valence edge passes over one filled level for every 20 anions, which in oxides usually puts it 0.2 to 0.7 eV under the highest, and with nitrogen can put it further. Its conduction edge passes over up to as many empty levels that are spread over fewer than ten atoms.", "run_times": ["r²SCAN and HSE06 on the channel's crystal in our DFT code (8 atoms): 322 s on 16 vCPUs (Intel Xeon).", "melt, quench and vibrations of the glass with PET-MAD, 6 runs (99 atoms): 2,179 to 2,580 s each on 4 vCPUs (AMD EPYC).", "r²SCAN relaxation of the glass in our DFT code, 6 runs (99 atoms): 121 to 336 s each on 16 vCPUs (AMD EPYC, Intel Xeon).", "levels of the glass in our DFT code, once with HSE06 and twice with dielectric-dependent PBE0, 6 runs (99 atoms): 197 to 767 s each on 16 vCPUs (AMD EPYC, Intel Xeon).", "melt and quench of the insulator on the channel with PET-MAD, 10 runs (243 atoms): 858 to 1,588 s each on 16 vCPUs (AMD EPYC, Intel Xeon).", "r²SCAN relaxation of the stack in our DFT code, 10 runs (243 atoms): 388 to 1,106 s each on 16 vCPUs (AMD EPYC, Intel Xeon)."]}